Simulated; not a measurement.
{"formula": "Sc8Se", "space_group": "P-62m", "property": "surface energy and work function", "of": {"face": "(1 1 -2 0)", "terminations": ["half a plane of Sc, with 2 Sc at 0.77 Å beneath it as cut", "half a plane of Sc, with Sc2Se at 0.88 Å beneath it as cut"]}, "method": {"name": "r²SCAN on a slab", "program": "dft", "known_error": "In our r²SCAN tests, work functions were 0.2 eV too low on average and up to 0.7 (37 faces of 16 crystals), and five elements' mean surface energies within 21% of measurement; compounds' are untested."}, "notes": ["The surface stress is rough: in our test on one face of a metal, it went from 0.8 to 1.9 N/m with the mesh and the thickness.", "The cut leaves half of one plane on each side, and a face that ends in a whole plane can have very different values.", "The cut breaks 29.7 Sc–Sc (3.10 to 3.38 Å) and 8.9 Sc–Se (2.80 to 3.28 Å) bonds per nm², for the two new faces together.", "The slab's two sides differ, so its energy and stress are their means, and any pair of numbers is in the order of the terminations.", "The slab is bare and stoichiometric. A learned potential (PET-OMat) chose its cut and starting positions, from which r²SCAN relaxed it, with its middle held. A reconstruction may have been missed, and no other thickness was tried."], "structure": {"cell": {"a": 8.313, "c": 3.511}, "sites": [["Sc", "2c", "1/3", "2/3", 0], ["Sc", "3f", 0.2629, 0, 0], ["Sc", "3g", 0.6053, 0, 0.5], ["Se", "1b", 0, 0, 0.5]], "relaxed_in": "r²SCAN", "starting_structure": "a guess, made by putting other elements into another crystal's structure, and relaxing or resizing it with learned potentials", "slab": {"atoms": 54, "thickness_A": 12.5, "surface_cell": {"a": 3.51, "b": 28.8, "gamma": 90.0}}}, "values": {"mean_surface_energy_J_per_m2": 1.28, "work_function_eV": [3.21, 3.24], "mean_tensile_surface_stress_averaged_over_directions_N_per_m": 0.9, "outer_atoms_move_out_from_slab_middle_A": [{"Sc": -0.44}, {"Sc": -0.08}]}, "ground_state": {"method": "r²SCAN", "program": "dft", "energy_above_hull_meV_per_atom": 12, "magnetic_order": "none"}, "notes_on_the_results": {"notes": ["Another cut of this face gives 1.25 J/m², as the mean of its two sides."]}, "run_times": {"this_property": ["The learned potential PET-OMat, first guess at the structure, which DFT may not use (9 atoms): 8 s on 4 vCPUs (AMD EPYC).", "The learned potential PET-OMat, screening and relaxations of candidate slabs, 3 runs (at most 112 atoms): from 27 s (1 face) to 2.8 min (8 faces) on 16 vCPUs (AMD EPYC), summing to 4.3 min.", "r²SCAN relaxation in a fixed cell, 5 runs (cell with vacuum): from 32 s (27 atoms, 25 k-points, 5 steps) to 6.1 min (54 atoms, 22 k-points, 5 steps) on 16 vCPUs (AMD EPYC), summing to 9.9 min.", "r²SCAN single point, 7 runs: from 29 s (27 atoms, 49 k-points, cell with vacuum) to 3.5 min (54 atoms, 32 k-points, cell with vacuum) on 16 vCPUs (AMD EPYC), summing to 9.8 min.", "r²SCAN single point, 3 runs (9 atoms): from 33 s (931 k-points) to 1.9 min (1,120 k-points) on 4 vCPUs (AMD EPYC), summing to 3.6 min.", "Together these used 6.6 vCPU-hours.", "These runs were for 5 cuts of its faces together."]}}